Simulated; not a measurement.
{"formula": "Hf2ON2", "space_group": "P1", "property": "band gap", "method": {"name": "HSE06, without phonons or spin–orbit coupling, but for the values that name the coupling", "program": "dft", "known_error": "In our tests on 150 semiconductors to which it gave 1 to 4 eV, HSE06 missed the measured gap by 0.3 eV on average, and was up to about 1 eV too narrow in ionic ones."}, "notes": ["The change that spin–orbit coupling makes to the gap is from HSE06 made self-consistent with it.", "Coordinates of k are in the reciprocal axes of the conventional cell."], "structure": {"cell": {"a": 8.673, "b": 8.708, "c": 8.71, "alpha": 109.6, "beta": 109.46, "gamma": 109.2}, "sites": [["Hf", "1a", 0, 0, 0], ["Hf", "1a", 0.0068, 0.5043, 0.5027], ["Hf", "1a", 0.0368, 0.2858, 0.8139], ["Hf", "1a", 0.2152, 0.2423, 0.5359], ["Hf", "1a", 0.2419, 0.0329, 0.784], ["Hf", "1a", 0.2598, 0.5446, 0.2826], ["Hf", "1a", 0.2914, 0.8208, 0.0361], ["Hf", "1a", 0.4685, 0.7854, 0.7488], ["Hf", "1a", 0.4956, 0.5599, 0.0694], ["Hf", "1a", 0.5054, 0.0646, 0.5667], ["Hf", "1a", 0.5303, 0.2754, 0.3072], ["Hf", "1a", 0.7154, 0.7513, 0.544], ["Hf", "1a", 0.7503, 0.5306, 0.7938], ["Hf", "1a", 0.7612, 0.0525, 0.2943], ["Hf", "1a", 0.792, 0.3327, 0.0437], ["Hf", "1a", 0.9706, 0.7905, 0.2568], ["O", "1a", 0.017, 0.2624, 0.0614], ["O", "1a", 0.0248, 0.759, 0.0216], ["O", "1a", 0.2694, 0.4986, 0.5251], ["O", "1a", 0.4833, 0.3176, 0.5495], ["O", "1a", 0.5286, 0.7973, 0.0167], ["O", "1a", 0.5308, 0.0656, 0.8378], ["O", "1a", 0.7667, 0.8102, 0.3333], ["O", "1a", 0.8009, 0.5447, 0.5623], ["N", "1a", 0.0288, 0.5795, 0.2989], ["N", "1a", 0.211, 0.7597, 0.7527], ["N", "1a", 0.225, 0.992, 0.5149], ["N", "1a", 0.2389, 0.5711, 0.0483], ["N", "1a", 0.2805, 0.0772, 0.0582], ["N", "1a", 0.3028, 0.3075, 0.8218], ["N", "1a", 0.4852, 0.4928, 0.277], ["N", "1a", 0.4897, 0.8061, 0.5176], ["N", "1a", 0.5157, 0.0233, 0.3219], ["N", "1a", 0.7118, 0.5303, 0.0165], ["N", "1a", 0.7169, 0.7677, 0.7979], ["N", "1a", 0.7355, 0.2599, 0.2355], ["N", "1a", 0.7836, 0.2949, 0.7759], ["N", "1a", 0.9761, 0.0003, 0.7353], ["N", "1a", 0.9841, 0.2773, 0.5577], ["N", "1a", 0.99, 0.0439, 0.2493]], "relaxed_in": "r²SCAN", "starting_structure": "a calculated one from the Materials Project"}, "values": {"band_gap_eV": 3.13, "gap_type": "indirect", "valence_top_at": "zone-boundary point k = (0.5, 0.5, −0.5)", "conduction_bottom_at": "Γ", "least_direct_gap_eV": 3.27, "least_direct_gap_at": "Γ", "band_gap_with_spin_orbit_eV": 3.12, "least_direct_gap_with_spin_orbit_eV": 3.27}, "ground_state": {"method": "r²SCAN", "program": "dft", "energy_above_hull_meV_per_atom": 2, "band_gap_eV": 2.39, "band_gap_with_spin_orbit_eV": 2.39, "magnetic_order": "none"}, "run_times": {"this_property": ["HSE06 single point with band energies (40 atoms, 3×3×3 k-mesh, bands at 7 k-points): 1.8 min on 32 vCPUs (AMD EPYC).", "HSE06 single point with band energies (40 atoms, 8 k-points, bands at 1 k-point): 61 s on 16 vCPUs (AMD EPYC).", "HSE06+SOC single point with band energies (40 atoms, 8 k-points, bands at 1 k-point): 6.8 min on 32 vCPUs (AMD EPYC).", "Together these used 4.9 vCPU-hours."]}}